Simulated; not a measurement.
{"formula": "In2Te3", "space_group": "P-3m1", "property": "electric field gradients and quadrupole couplings", "method": {"name": "r²SCAN+rVV10", "program": "dft", "known_error": "In our tests on 74 crystals, 83 quadrupole couplings of various elements lay typically 10% from the measured ones, and within 25% four times in five, though small ones can be far off."}, "notes": ["The gradients are for atoms at rest. Vzz is the tensor's principal value of largest size. A coupling is the size of eQVzz/h, for the isotope's tabulated quadrupole moment Q (Stone, IAEA, INDC(NDS)-0833, 2021). A site's number counts its element's sites in the structure's order.", "Spin–orbit coupling is left out, which can move the gradients at and beside In and Te. In our tests it moved some heavy elements' by next to nothing, and Bi's in Bi₂Se₃ by over half."], "caution": "Some of these results are doubtful; see the notes after them.", "values": {"sites": {"In": {"Vzz_1e21_V_per_m2": 4.73, "asymmetry": 0.0, "Vzz_axis": "along c", "isotope": "115In", "quadrupole_coupling_size_MHz": 88.3, "highest_NQR_line_MHz": 14.7}, "Te1": {"Vzz_1e21_V_per_m2": -3.78, "asymmetry": 0.0}, "Te2": {"Vzz_1e21_V_per_m2": -3.32, "asymmetry": 0.0}}}, "structure": {"cell": {"a": 4.254, "c": 10.039}, "sites": [["In", "2d", "1/3", "2/3", 0.1958], ["Te", "1a", 0, 0, 0], ["Te", "2d", "1/3", "2/3", 0.6558]], "relaxed_in": "r²SCAN+rVV10", "starting_structure": "a calculated one from the Alexandria database"}, "ground_state": {"method": "r²SCAN+rVV10", "program": "dft", "energy_above_hull_meV_per_atom": 63, "magnetic_order": "none"}, "notes_on_the_results": {"notes": ["By Löwdin's projections, In's p orbital along the axis of Vzz holds 0.58 electrons, and the two across it 0.59 each on average. These counts move charge from anions to cations, so they compare only between sites with like neighbours, and to about 0.03 electron. In our tests an imbalance of under 0.2 electron followed the gradient poorly.", "At Te1 and Te2, a coarser mesh of k-points may change the gradient by up to a quarter, or by 0.04 × 10²¹ V/m² where it is small.", "The remaining notes are on the crystal's structure and ground state.", "The crystal lies 63 meV per atom above another structure of this formula, one from our own calculations in space group Cc."]}, "run_times": {"this_property": ["r²SCAN+rVV10 single point with electric field gradients (5 atoms, 2,888 k-points): 12 s on 16 vCPUs (Intel Xeon).", "r²SCAN+rVV10 single point with electric field gradients (5 atoms, 1,125 k-points): 25 s on 4 vCPUs (Intel Xeon).", "r²SCAN+rVV10 single point (5 atoms, 576 k-points): 20 s on 4 vCPUs (Intel Xeon).", "Together these used 6.2 vCPU-minutes."]}}